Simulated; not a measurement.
{"material": "amorphous SiO₂/largely crystalline HfO₂ with an oxide layer of 75% Po and 25% Ga", "family": "dipole layers between amorphous silica and largely crystalline hafnia", "design": {"dopant": "Po", "codopant": "Ga", "share": 25}, "added_cations_1e14_per_cm2": {"Ga": 1.81, "Po": 5.44}, "method": "Learned potentials made this structure. NEP89 quenched the two films, and PET-MAD relaxed them, and then, with every mass set to 25 u, melted the middle of the stack at 5000 K, held it at 3200 K for 4.5 ps, cooled it to 1400 K in 9 ps and then to 100 K, and relaxed it. r²SCAN at 500 eV (PAW, Γ point, dipole correction) then relaxed it for up to 12 steps, towards 0.12 eV/Å. Atoms tagged 0 stayed where the potentials put them, and those tagged 2 moved as one body. The undoped stacks' and crystalline oxides' values were calculated beforehand in the DFT code, with the same PAW files. A threshold shift is the vacuum step of a blank, which is the same stack with a layer of HfO₂, less this stack's.", "check_against_measurements": "This method missed its check: for six elements, differences between mean shifts were 0.32 V off, where 0.25 was allowed and predicting no change gives 0.44. That supports a large change's direction, and not its size. The other quantities are unchecked. No measured shift was compared for Ga. No measured shift was compared for Po.", "limits": "There is no silicon channel, gate metal or fixed charge, and the layer was put at the interface by hand. The potentials have no explicit long-range electrostatics. PET-MAD's energies favour large dipoles more than r²SCAN's do, so it probably exaggerates differences between layers. The slab's free faces can set its gap. The melt's height is fixed by an assumed volume for each oxide, which the added thickness mostly repeats.", "note": "This is one small glass. Its step scatters from glass to glass by 0.6 to 1.2 V, depending on the layer, so only the mean of many is a prediction. A state's shares are as the DFT code divides it among the atoms, and another division would give other shares.", "zero_of_the_shifts": "The blank only adds HfO₂ to HfO₂, which should shift nothing, yet its vacuum step lies 0.26 ± 0.05 V from that of the stack with no layer, for an unknown cause. So the zero of these shifts is unsure by about that much, and those from the blank were mostly more negative than the measured ones.", "threshold_shift_of_all_cells_V": {"mean": -0.705, "standard_error": 0.066, "cells": 123, "mean_from_the_stack_with_no_layer": -0.446}, "r2SCAN": {"vacuum_step_hafnia_less_silica_eV": -1.149, "slab_gap_eV": 2.806, "highest_filled_state_shares": {"Si": 0.0, "O": 0.96, "Hf": 0.04, "Ga": 0.0, "Po": 0.0}, "lowest_empty_state_shares": {"Si": 0.03, "O": 0.46, "Hf": 0.02, "Ga": 0.01, "Po": 0.48}, "threshold_shift_V": -0.826, "largest_force_left_eV_per_angstrom": 0.048, "dopants": {"Ga": {"effective_coordination_number": 3.94, "oxygen_bond_angstrom": 1.842, "share_of_its_oxygens_on_Si": 0.43, "share_of_its_oxygens_on_Hf": 0.43}, "Po": {"effective_coordination_number": 3.89, "oxygen_bond_angstrom": 2.12, "share_of_its_oxygens_on_Si": 0.3, "share_of_its_oxygens_on_Hf": 0.74}}, "Si_O_Si_bridges": 40, "oxygens_on_one_Si": 16, "O_O_bonds": 0}, "structure_from_the_learned_potentials": {"cell_angstrom": [10.5, 10.5, 30.0], "elements": "Si Si O O O Si O Si Si O O Si O O Si O O O O O O Si O O Si Si Si Si O O O Si O O O O Si O Si O O O O O Si O O O Si O O Si O Si O O Si O O O Si O Si O O O O O Si O Si O O O O Hf O Hf O Hf O O Hf O Hf Hf O O Hf O O O Hf O Hf O Hf O O O Hf O Hf O Hf Hf O Hf O O O O O O O O O O O O Hf O O O O Hf Hf O O Hf O O O Hf Hf Hf O Hf O O Hf O O O O O Ga O Po Po O O O Ga O O O O O O O O Po Po Po O Po", "tags": "01101100010001111011011010111101100111011111110010010011101000001100010021211111222212222112121221111122111221211121212122121212122221222111221111111111111111111111111", "positions_angstrom": [[5.265, 9.789, 6.517], [7.549, 5.78, 9.578], [1.416, 3.669, 13.976], [4.364, 3.748, 6.922], [8.598, 5.16, 10.674], [8.56, 3.278, 16.087], [2.082, 4.79, 7.573], [4.171, 7.804, 8.531], [0.012, 1.104, 7.244], [3.27, 9.914, 12.578], [4.382, 6.175, 8.25], [0.307, 8.926, 6.253], [2.952, 1.602, 7.727], [5.753, 6.144, 16.692], [9.524, 8.939, 11.488], [9.022, 2.5, 10.677], [6.435, 3.138, 11.085], [5.263, 8.869, 7.895], [0.391, 3.972, 11.644], [0.585, 9.165, 11.761], [6.665, 4.502, 9.043], [5.459, 7.548, 11.22], [1.763, 2.917, 9.464], [0.81, 10.486, 6.356], [8.212, 9.3, 16.114], [8.231, 9.89, 6.49], [0.845, 2.814, 12.721], [8.418, 7.329, 13.893], [5.314, 3.623, 13.372], [10.377, 1.685, 18.17], [0.596, 0.721, 8.742], [8.798, 1.475, 11.965], [6.642, 9.79, 16.221], [3.448, 6.298, 5.881], [4.139, 8.991, 5.591], [8.878, 7.774, 12.415], [3.264, 0.822, 11.79], [4.764, 1.388, 12.145], [2.056, 1.378, 9.06], [7.099, 6.398, 14.033], [9.348, 8.319, 10.022], [9.361, 10.386, 16.366], [6.63, 6.9, 10.304], [4.039, 0.273, 15.381], [9.71, 3.995, 10.498], [2.164, 1.917, 12.306], [1.498, 8.148, 5.462], [10.365, 4.466, 9.049], [10.365, 1.14, 16.615], [6.758, 9.815, 5.831], [2.825, 8.132, 7.672], [5.575, 3.632, 9.838], [8.307, 6.558, 8.342], [2.994, 7.885, 6.065], [4.238, 7.938, 10.15], [2.916, 0.625, 10.208], [5.982, 2.446, 12.436], [8.932, 0.849, 6.881], [2.421, 6.857, 13.047], [9.318, 9.075, 5.563], [3.603, 5.219, 7.142], [0.397, 2.699, 7.134], [4.455, 2.186, 7.529], [5.073, 0.924, 6.692], [4.218, 4.327, 10.385], [9.771, 2.31, 15.637], [5.297, 2.321, 8.928], [10.45, 8.149, 7.671], [1.056, 3.74, 8.242], [4.973, 6.334, 12.237], [9.045, 8.014, 8.5], [8.076, 9.159, 7.923], [2.089, 5.683, 24.479], [1.741, 8.746, 14.612], [9.084, 5.683, 24.475], [7.331, 0.379, 20.355], [1.828, 1.823, 20.087], [3.711, 5.75, 20.379], [1.987, 7.049, 20.419], [9.049, 3.292, 19.013], [9.078, 2.873, 24.535], [2.083, 0.432, 24.485], [0.336, 1.724, 24.113], [0.34, 0.471, 22.529], [2.182, 3.386, 18.753], [9.091, 9.562, 23.015], [9.089, 0.434, 24.486], [0.335, 3.197, 22.726], [3.837, 6.973, 24.111], [2.076, 4.514, 20.879], [7.04, 7.28, 19.165], [5.586, 8.123, 24.538], [7.401, 5.679, 20.398], [5.582, 0.432, 24.471], [10.089, 6.288, 16.622], [7.344, 0.465, 22.528], [2.087, 4.31, 23.007], [3.794, 2.074, 18.31], [5.081, 3.413, 16.251], [2.61, 8.316, 16.942], [5.991, 5.049, 14.986], [7.488, 4.456, 18.933], [9.082, 4.308, 23.009], [7.322, 5.719, 22.529], [0.336, 5.814, 20.367], [2.145, 8.475, 18.981], [8.999, 1.744, 20.333], [5.58, 4.312, 23.011], [2.089, 2.875, 24.536], [9.115, 6.973, 20.558], [2.087, 8.125, 24.537], [3.501, 4.776, 18.725], [2.137, 9.816, 20.789], [7.69, 9.84, 18.732], [7.341, 8.443, 22.726], [4.147, 7.364, 19.184], [5.582, 5.68, 24.489], [9.12, 9.708, 20.873], [3.824, 0.463, 22.524], [9.119, 4.46, 20.883], [5.587, 9.554, 23.008], [5.579, 2.873, 24.536], [1.419, 6.002, 16.13], [3.838, 8.439, 22.718], [0.351, 9.556, 18.918], [3.832, 1.723, 24.105], [9.07, 8.412, 19.136], [3.834, 3.187, 22.71], [6.19, 1.758, 19.415], [7.336, 6.972, 24.113], [0.34, 8.443, 22.716], [0.341, 5.72, 22.524], [7.329, 3.193, 22.716], [0.232, 0.589, 20.249], [0.339, 6.976, 24.107], [2.088, 9.561, 23.009], [3.841, 5.716, 22.527], [2.729, 7.028, 15.163], [5.616, 9.898, 20.895], [4.592, 7.999, 14.923], [7.332, 1.726, 24.107], [9.092, 8.123, 24.538], [9.61, 6.668, 14.743], [0.166, 7.026, 18.51], [7.798, 2.456, 17.306], [7.387, 1.697, 12.833], [1.93, 8.664, 12.777], [3.76, 5.118, 14.658], [5.665, 1.749, 17.398], [3.035, 3.014, 15.247], [1.368, 0.781, 16.134], [9.247, 4.512, 16.91], [0.329, 4.312, 18.979], [2.5, 9.891, 15.905], [8.803, 10.411, 11.561], [7.547, 3.82, 14.999], [1.911, 3.459, 16.764], [10.084, 1.816, 12.92], [5.542, 4.971, 20.885], [5.89, 8.746, 12.168], [8.688, 7.991, 17.019], [3.575, 9.917, 18.625], [3.489, 5.037, 12.31], [5.606, 7.834, 17.801], [3.792, 0.682, 20.192], [8.111, 8.811, 14.554], [5.472, 9.636, 14.212]]}, "structure_after_r2SCAN": {"cell_angstrom": [10.5, 10.5, 30.0], "elements": "Si Si O O O Si O Si Si O O Si O O Si O O O O O O Si O O Si Si Si Si O O O Si O O O O Si O Si O O O O O Si O O O Si O O Si O Si O O Si O O O Si O Si O O O O O Si O Si O O O O Hf O Hf O Hf O O Hf O Hf Hf O O Hf O O O Hf O Hf O Hf O O O Hf O Hf O Hf Hf O Hf O O O O O O O O O O O O Hf O O O O Hf Hf O O Hf O O O Hf Hf Hf O Hf O O Hf O O O O O Ga O Po Po O O O Ga O O O O O O O O Po Po Po O Po", "tags": "01101100010001111011011010111101100111011111110010010011101000001100010021211111222212222112121221111122111221211121212122121212122221222111221111111111111111111111111", "positions_angstrom": [[5.265, 9.789, 6.517], [7.547, 5.782, 9.574], [1.414, 3.675, 13.976], [4.364, 3.748, 6.922], [8.597, 5.165, 10.673], [8.504, 3.299, 16.064], [2.082, 4.79, 7.573], [4.171, 7.804, 8.531], [0.012, 1.104, 7.244], [3.247, 9.928, 12.568], [4.382, 6.175, 8.25], [0.307, 8.926, 6.253], [2.952, 1.602, 7.727], [5.746, 6.218, 16.716], [9.493, 8.952, 11.488], [9.02, 2.51, 10.689], [6.423, 3.145, 11.085], [5.263, 8.869, 7.895], [0.401, 3.985, 11.638], [0.552, 9.197, 11.756], [6.665, 4.502, 9.043], [5.454, 7.544, 11.219], [1.765, 2.917, 9.464], [0.81, 10.486, 6.356], [8.195, 9.336, 16.091], [8.231, 9.89, 6.49], [0.853, 2.829, 12.716], [8.396, 7.357, 13.894], [5.273, 3.664, 13.352], [10.38, 1.752, 18.1], [0.596, 0.721, 8.742], [8.795, 1.49, 11.976], [6.623, 9.827, 16.166], [3.448, 6.298, 5.881], [4.139, 8.991, 5.591], [8.852, 7.774, 12.405], [3.272, 0.841, 11.794], [4.777, 1.386, 12.181], [2.056, 1.378, 9.06], [7.048, 6.472, 14.058], [9.33, 8.335, 10.022], [9.358, 10.408, 16.368], [6.63, 6.902, 10.306], [4.013, 0.298, 15.324], [9.711, 4.004, 10.498], [2.198, 1.964, 12.306], [1.498, 8.148, 5.462], [10.365, 4.466, 9.049], [10.336, 1.193, 16.56], [6.758, 9.815, 5.831], [2.825, 8.132, 7.672], [5.568, 3.638, 9.833], [8.307, 6.558, 8.342], [2.994, 7.885, 6.065], [4.23, 7.928, 10.153], [2.928, 0.645, 10.214], [5.977, 2.478, 12.445], [8.932, 0.849, 6.881], [2.411, 6.867, 13.015], [9.318, 9.075, 5.563], [3.603, 5.219, 7.142], [0.397, 2.699, 7.134], [4.455, 2.186, 7.529], [5.073, 0.924, 6.692], [4.21, 4.316, 10.41], [9.693, 2.326, 15.568], [5.297, 2.321, 8.928], [10.45, 8.149, 7.671], [1.056, 3.74, 8.242], [4.98, 6.323, 12.23], [9.045, 8.014, 8.5], [8.076, 9.159, 7.923], [2.046, 5.703, 24.453], [1.714, 8.783, 14.567], [9.041, 5.703, 24.45], [7.3, 0.417, 20.328], [1.775, 1.839, 20.1], [3.685, 5.75, 20.35], [1.958, 7.058, 20.363], [9.031, 3.332, 18.965], [9.035, 2.893, 24.509], [2.04, 0.452, 24.459], [0.292, 1.744, 24.087], [0.296, 0.491, 22.504], [2.141, 3.383, 18.771], [9.048, 9.582, 22.99], [9.046, 0.454, 24.461], [0.292, 3.217, 22.701], [3.794, 6.992, 24.086], [2.04, 4.531, 20.844], [6.996, 7.316, 19.183], [5.543, 8.142, 24.513], [7.366, 5.687, 20.377], [5.539, 0.452, 24.446], [10.055, 6.3, 16.618], [7.301, 0.485, 22.503], [2.044, 4.33, 22.982], [3.703, 2.032, 18.221], [5.044, 3.448, 16.241], [2.556, 8.385, 16.91], [5.935, 5.121, 15.033], [7.466, 4.498, 18.881], [9.039, 4.328, 22.984], [7.279, 5.739, 22.504], [0.298, 5.839, 20.352], [2.123, 8.507, 18.964], [8.964, 1.756, 20.26], [5.536, 4.332, 22.986], [2.046, 2.895, 24.51], [9.083, 6.996, 20.545], [2.043, 8.145, 24.512], [3.531, 4.709, 18.734], [2.101, 9.827, 20.763], [7.604, 9.85, 18.714], [7.298, 8.463, 22.701], [4.125, 7.352, 19.129], [5.539, 5.7, 24.464], [9.067, 9.729, 20.84], [3.781, 0.483, 22.498], [9.082, 4.47, 20.847], [5.544, 9.574, 22.982], [5.536, 2.893, 24.51], [1.383, 6.063, 16.111], [3.794, 8.459, 22.693], [0.32, 9.593, 18.901], [3.788, 1.743, 24.08], [9.031, 8.432, 19.13], [3.79, 3.207, 22.685], [6.105, 1.768, 19.402], [7.293, 6.992, 24.088], [0.296, 8.463, 22.691], [0.298, 5.74, 22.499], [7.286, 3.213, 22.691], [0.208, 0.602, 20.257], [0.296, 6.996, 24.082], [2.045, 9.581, 22.984], [3.798, 5.736, 22.502], [2.693, 7.068, 15.133], [5.55, 9.952, 20.857], [4.57, 8.015, 14.917], [7.289, 1.746, 24.082], [9.048, 8.143, 24.513], [9.567, 6.658, 14.743], [0.106, 7.058, 18.494], [7.756, 2.466, 17.279], [7.39, 1.744, 12.855], [1.91, 8.66, 12.731], [3.734, 5.171, 14.664], [5.605, 1.79, 17.39], [2.97, 3.07, 15.305], [1.341, 0.861, 16.041], [9.236, 4.508, 16.886], [0.302, 4.361, 18.95], [2.455, 9.944, 15.85], [8.764, 10.423, 11.585], [7.484, 3.877, 15.001], [1.829, 3.559, 16.77], [10.106, 1.813, 12.904], [5.513, 4.98, 20.858], [5.85, 8.748, 12.181], [8.631, 8.02, 17.004], [3.616, 9.895, 18.648], [3.525, 5.022, 12.325], [5.596, 7.896, 17.835], [3.787, 0.678, 20.204], [8.151, 8.86, 14.53], [5.429, 9.636, 14.182]]}, "run_times": ["melt and quench of 2 cells with the learned potential PET-MAD, 64 runs (167 atoms): 2,151 to 11,276 s each on 4 vCPUs (AMD EPYC, Intel Xeon).", "r²SCAN relaxation, 127 runs (167 atoms): 520 to 3,984 s each on 16 vCPUs (AMD EPYC, Intel Xeon).", "HSE06 single point, 4 runs (167 atoms): 663 to 1,108 s each on 16 vCPUs (AMD EPYC, Intel Xeon)."]}